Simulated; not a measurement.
{"formula": "Tl3AcNp2Te6", "space_group": "C2/m", "property": "magnetic ground state among collinear orders", "method": {"name": "r²SCAN+rVV10", "program": "dft", "known_error": "On compounds of Ce, Yb and the actinides in our tests, it told rightly whether a magnet has a net moment or is an antiferromagnet in 29 of 41, and gave moments to 30 of 43 that have no magnetic order."}, "notes": ["The moments are spins alone, and a site's is that within a sphere whose radius is about 0.4 of its atom's shortest bond.", "A label such as Te1 counts that element's sites, in the structure's order.", "A partly filled 5f shell has several states in r²SCAN, and a calculation can end in one that is up to 0.1 eV per atom above the lowest, with another gap and another ranking of the magnetic orders.", "The moments on neptunium are the spins alone, without the orbital moment, which opposes the spin and is usually as large or larger. The real moments on neptunium, and their order, may be quite different, or they may vanish.", "The ground state leaves out spin–orbit coupling, which may narrow or close its gap.", "With moments on an open 5f shell, the gap in r²SCAN+rVV10 was typically one to two thirds of HSE06's in our tests, both without spin–orbit coupling, which may narrow them."], "caution": "Some of these results are doubtful; see the notes after them.", "structure": {"cell": {"a": 7.987, "b": 13.84, "c": 8.488, "beta": 108.35}, "sites": [["Tl", "2a", 0, 0, 0], ["Tl", "4g", 0, 0.3372, 0], ["Ac", "2d", 0, 0.5, 0.5], ["Np", "4h", 0, 0.1674, 0.5], ["Te", "4i", 0.2265, 0, 0.7218], ["Te", "8j", 0.2487, 0.327, 0.7261]], "relaxed_in": "r²SCAN+rVV10", "starting_structure": "a calculated one from the Alexandria database"}, "values": {"magnetic_order": "ferromagnetic", "kind_of_order_is_decided_in_this_method": false, "net_moment_μB_per_formula_unit": 8.0, "magnetisation_T": 0.21, "site_moments_μB": {"Np": 3.85, "Te1": -0.03, "Te2": -0.04}, "list_of_orders": [{"order": "spins opposed in 1/3 of the Np–Np pairs at 4.61 Å and all at 8.48 Å", "energy_meV_per_magnetic_atom": -1.7}, {"order": "spins opposed in 1/3 of the Np–Np pairs at 4.61 Å and none at 8.48 Å", "energy_meV_per_magnetic_atom": -1.3}, {"order": "spins opposed in 2/3 of the Np–Np pairs at 4.61 Å and all at 8.48 Å", "energy_meV_per_magnetic_atom": 0.0}, {"order": "parallel spins", "energy_meV_per_magnetic_atom": 0}, {"order": "spins opposed in all of the Np–Np pairs at 4.61 Å and all at 8.48 Å", "energy_meV_per_magnetic_atom": 3.8}]}, "ground_state": {"method": "r²SCAN+rVV10", "program": "dft", "energy_above_hull_meV_per_atom": 11}, "notes_on_the_results": {"notes": ["By their coarse meshes of k-points, the list's energies can be several meV off.", "The magnetic order is undecided, since the lowest states are too close to rank with confidence. One of them has opposed spins and no net moment, and the values are for another.", "This is the lowest state found from 12 collinear starts. The list's distances and energies, per Np, are from rougher runs with fewer k-points, on the structure relaxed from parallel spins. With the two compared states relaxed and with the full k-points, the best other state lies 0.2 meV per Np higher. The gap depends on the order: in r²SCAN+rVV10 and on the same k-points, another state, with opposed spins and no net moment, has a gap that is 0.25 eV wider. In the rougher runs, an opposed order at 0.0 meV per Np has a gap in r²SCAN+rVV10 that is 0.39 eV wider than parallel spins'. The list leaves out further states, from +7.0 up.", "Its bands and formation energy have no values with spin–orbit coupling, since the further runs for that didn't find the crystal's gap again, even without the coupling.", "The sizes of their spin moments in μB with the coupling, and in brackets without it, are: Np 3.71 (3.86), net 7.77 (8.00) per formula unit."]}}